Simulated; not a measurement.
{"formula": "La4Ga2O9", "space_group": "P2_1/c", "property": "relaxed structure and formation energy", "method": {"name": "r²SCAN", "program": "dft", "known_error": "On oxides and halides in our tests, it missed measured formation enthalpies by 0.07 eV per atom and volumes by 1% on average. Its competing phases and elements may have used one too. Put on one zero, their energies agreed within 0.13 meV per atom in nine of ten, but about one magnetic run in fifty ended in another state."}, "notes": ["The hull is built from a list of measured and predicted phases of these elements, in the same method. Most of those were relaxed by a learned potential and then loosely by DFT, which in a few left the potential's cell as it was.", "A label such as La1 counts that element's sites, in the structure's order.", "The formation energy is relative to double hcp La, α-Ga and O₂ molecules.", "Our list of phases has no other structure of this formula, so none was compared.", "The gap in r²SCAN is typically 20 to 30% too narrow, by our tests."], "values": {"formation_energy_eV_per_atom": -3.22, "energy_above_hull_meV_per_atom": 0, "cohesive_energy_eV_per_atom": 6.35, "band_gap_eV": 4.34, "gap_is_direct": true, "least_direct_gap_eV": 4.34, "density_g_per_cm3": 5.68, "volume_Å3_per_atom": 16.34, "magnetic_order": "none", "dimensions_of_bonding": 3, "is_polar": false, "nearest_neighbours_Å": {"Ga–O": 1.82, "La–O": 2.35}, "neighbours": {"La1 and La3": "7 O at 2.37 to 2.78 Å", "La2": "8 O at 2.39 to 2.91 Å [distorted LaO₈ cube]", "La4": "6 O at 2.35 to 2.51 Å", "Ga1 and Ga2": "4 O at 1.82 to 1.87 Å [GaO₄, with angles of 95 to 122°]", "O1": "4 La at 2.37 to 2.43 Å", "O2": "2 Ga at 1.86 and 1.87 Å (140° apart) and 2 La at 2.54 Å", "O3, O6 and O9": "1 Ga at 1.82 to 1.83 Å and 3 La (2 at 2.42 to 2.50 and 1 at 2.82 to 2.91 Å)", "O4, O5 and O7": "1 Ga at 1.84 to 1.85 Å and 3 La at 2.35 to 2.78 Å", "O8": "4 La at 2.41 to 2.49 Å"}, "shortest_distances_of_other_pairs_Å": {"La–Ga": 3.34, "Ga–Ga": 3.5, "La–La": 3.82}, "lowest_mixture_of_other_formulas": [{"formula": "La3GaO6", "space_group": "Cmc2_1", "share_of_atoms": 0.667, "formation_energy_eV_per_atom": -3.342, "structure_is_from": "the Materials Project"}, {"formula": "LaGaO3", "space_group": "Pnma", "share_of_atoms": 0.333, "formation_energy_eV_per_atom": -2.966, "structure_is_from": "the Materials Project"}], "energy_above_that_mixture_meV_per_atom": -4}, "measured": ["Measured at 293 K: a = 7.981 Å, b = 11.203 Å, c = 11.630 Å and β = 109.49° (Kasunič et al., Acta Crystallographica B, 2009; COD 2104432). The relaxed volume is the same. In the measured cell, the relaxed fractional coordinates put every atom within 0.18 Å of its measured place.", "Measured: volume 16.34 Å³/atom (diffraction)."], "structure": {"cell": {"a": 7.985, "b": 11.212, "c": 11.615, "beta": 109.49}, "sites": [["La", "4e", 0.0222, 0.0982, 0.2867], ["La", "4e", 0.1665, 0.6233, 0.5734], ["La", "4e", 0.336, 0.1242, 0.915], ["La", "4e", 0.4745, 0.5847, 0.1915], ["Ga", "4e", 0.1537, 0.1894, 0.6185], ["Ga", "4e", 0.2787, 0.6922, 0.8704], ["O", "4e", 0.0707, 0.0094, 0.8992], ["O", "4e", 0.0659, 0.7479, 0.883], ["O", "4e", 0.1369, 0.2281, 0.4626], ["O", "4e", 0.2039, 0.037, 0.6776], ["O", "4e", 0.2675, 0.7194, 0.2333], ["O", "4e", 0.2769, 0.5365, 0.8237], ["O", "4e", 0.285, 0.2182, 0.2487], ["O", "4e", 0.4246, 0.0017, 0.105], ["O", "4e", 0.4234, 0.7329, 0.0222]], "relaxed_in": "r²SCAN", "before_relaxation": {"source": "a measured one from the Crystallography Open Database", "space_group": "P2_1/c", "cell": {"a": 7.981, "b": 11.203, "c": 11.63, "beta": 109.49}, "sites": [["La", "4e", 0.023, 0.0982, 0.288], ["La", "4e", 0.1653, 0.6246, 0.5727], ["La", "4e", 0.3361, 0.1237, 0.9155], ["La", "4e", 0.4744, 0.5859, 0.1904], ["Ga", "4e", 0.1543, 0.1882, 0.6185], ["Ga", "4e", 0.2788, 0.6928, 0.8704], ["O", "4e", 0.068, 0.011, 0.893], ["O", "4e", 0.082, 0.7461, 0.884], ["O", "4e", 0.135, 0.229, 0.4647], ["O", "4e", 0.188, 0.038, 0.665], ["O", "4e", 0.261, 0.717, 0.229], ["O", "4e", 0.272, 0.54, 0.816], ["O", "4e", 0.281, 0.225, 0.243], ["O", "4e", 0.404, 0.006, 0.106], ["O", "4e", 0.419, 0.733, 0.025]]}}, "notes_on_the_results": {"notes": ["DFT reaches this structure both by itself and after a learned potential has taken the relaxation's first steps. No distortion of lower symmetry was looked for, except any that an order of spins or orbitals brings, so the crystal may be unstable against one.", "Through its 6 to 8 O, each La shares edges with 6 to 9 La and 0 to 3 Ga, and corners with 0 to 1 La and 0 to 5 Ga. Through its 4 O, each Ga shares edges with 3 La, and corners with 5 La and 1 Ga (Ga–O–Ga 140°).", "The relaxed crystal is itself among the listed phases, one from the Materials Project, and the Materials Project or the COD lists a sample in its space group.", "No moments survive from a start with parallel spins.", "The band gap is direct, at Γ."]}, "run_times": {"relaxation_and_ground_state": ["The learned potential PET-MAD, first guess at the structure, which DFT may not use (60 atoms): 29 s on 4 vCPUs (AMD EPYC).", "r²SCAN single point, 3 runs (60 atoms): from 56 s (12 k-points, spin-polarised) to 80 s (48 k-points) on 4 vCPUs, summing to 3.5 min.", "r²SCAN relaxation, 2 runs (60 atoms): 76 s (12 k-points, 7 steps) and 3.1 min (6 k-points, 5 steps) on 4 vCPUs.", "r²SCAN single point with band energies (60 atoms, 12 k-points, bands at 58 k-points): 50 s on 16 vCPUs (AMD EPYC).", "r²SCAN single point with band energies (60 atoms, 12 k-points, bands at 5 k-points): 29 s on 4 vCPUs (AMD EPYC 9R05).", "Together these used 49 vCPU-minutes."]}}